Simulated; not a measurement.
{"formula": "Ba4Nb14O23", "space_group": "Cmmm", "property": "phonon-limited electrical resistivity", "method": {"name": "Harmonic phonons and their coupling to the electrons by linear response in PBEsol, without spin–orbit coupling, and then the Boltzmann equation, whose result our own script scales to the converged plasma energy", "program": "dft", "known_error": "In our tests on 16 compounds, which were without spin–orbit coupling, it gave 0.45 to 1.6 times the measured resistivities, and typically 0.75 times."}, "notes": ["The mesh of phonons stands for a supercell 12 Å wide. The electrons' smearing of 0.4 eV, with which the phonons were calculated, can hide a weak charge-density wave. For the sums over the Fermi surface, the phonons and their coupling were interpolated onto a much denser mesh.", "The resistivity that is given without an axis is the inverse of the conductivity's mean over directions, the mean free path is a mean too, and the plasma energy a root mean square.", "In our tests on 19 superconductors, which were without spin–orbit coupling, λ in PBEsol missed the value inferred from experiment by a factor of 1.4 on average.", "It's in PBEsol since the DFT code's linear response in r²SCAN, as we've set it up, could have outlasted the time that we give a run."], "caution": "Some of these results are doubtful; see the notes after them.", "values": {"resistivity_300K_microohm_cm": 71, "resistivity_by_axis_300K_microohm_cm": {"a": 240, "b": 130, "c": 33}, "resistivity_rise_300K_percent_per_K": 0.41, "resistivity_77K_microohm_cm": 7.0, "resistivity_of_8nm_wire_along_best_of_three_axes_300K_microohm_cm": 50, "current_weighted_mean_free_path_300K_nm": 6.0, "drude_lifetime_300K_fs": 15, "electronic_thermal_conductivity_by_wiedemann_franz_300K_W_per_m_K": 10, "plasma_energy_eV": 2.2, "plasma_energy_by_axis_eV": {"a": 1.4, "b": 1.6, "c": 3.1}, "root_mean_square_fermi_speed_1e6_m_per_s": 0.37, "states_of_both_spins_at_fermi_level_per_eV_per_atom": 0.17, "electron_phonon_coupling_lambda": 0.33, "transport_electron_phonon_coupling": 0.33, "phonon_energy_below_which_half_of_the_transport_coupling_lies_meV": 27, "phonon_energy_below_which_half_of_the_resistivity_at_77K_lies_meV": 19}, "structure": {"cell": {"a": 12.471, "b": 20.834, "c": 4.154}, "sites": [["Ba", "8p", 0.1692, 0.3981, 0], ["Nb", "2a", 0, 0, 0], ["Nb", "2c", 0.5, 0, 0.5], ["Nb", "4h", 0.1632, 0, 0.5], ["Nb", "4i", 0, 0.2034, 0], ["Nb", "4j", 0, 0.099, 0.5], ["Nb", "4j", 0, 0.2975, 0.5], ["Nb", "8q", 0.1597, 0.201, 0.5], ["O", "2b", 0.5, 0, 0], ["O", "4g", 0.1706, 0, 0], ["O", "4h", 0.339, 0, 0.5], ["O", "4i", 0, 0.1002, 0], ["O", "4i", 0, 0.3039, 0], ["O", "4j", 0, 0.4045, 0.5], ["O", "8p", 0.1668, 0.1962, 0], ["O", "8q", 0.1665, 0.3013, 0.5], ["O", "8q", 0.1699, 0.0996, 0.5]], "relaxed_in": "r²SCAN", "starting_structure": "a measured one from the Crystallography Open Database"}, "ground_state": {"method": "r²SCAN", "program": "dft", "energy_above_hull_meV_per_atom": 0, "magnetic_order": "none"}, "notes_on_the_results": {"notes": ["The values aren't for the structure given, but for the one to which it relaxes again in PBEsol, where its volume is 2.1% smaller.", "The density of states is averaged over much less than 0.1 eV, and a mean over that range differs from it.", "In μΩ cm, the resistivity is 1207 times the transport coupling, λ_tr, over the square of the plasma energy in eV, times 0.88 for how fully 300 K excites the phonons, and times 0.96 for the rest: the current favours the states that scatter least, and the bands change within kT of the Fermi level. The rise with temperature and the value at 77 K are by Ziman's formula, which at 77 K lay 10 to 80% above the full Boltzmann equation in our tests.", "The wire is a square one along c, the best of three directions at right angles, whose walls scatter every electron diffusely. Wires in other directions may differ: in our two tests on cubic metals, they gave up to 7% more in NiAl, and about twice as much in ReO₃.", "The mean free path isn't scaled to the converged plasma energy, and its convergence with the mesh for the Fermi surface wasn't checked. With an eighth of the points on the mesh for the Fermi surface, the resistivity comes out within 1%, and the wire's differs by under 1%. The full mesh's density of states is within 3% of the converged one. The phonons' own mesh wasn't refined. The phonons were calculated directly at none of the wavevectors that would double the primitive cell, so an instability there could be missed."]}, "run_times": {"this_property": ["PBEsol single point (41 atoms, 24 k-points): 13 s on 4 vCPUs (AMD EPYC).", "PBEsol single point (41 atoms, 160 k-points): 26 s on 16 vCPUs (AMD EPYC).", "PBEsol relaxation (41 atoms, 81 k-points, 8 steps): 29 s on 16 vCPUs (AMD EPYC).", "PBEsol DFPT electron–phonon coupling with its ground state, Boltzmann resistivity and Eliashberg equations (41 atoms, 81 k-points, 3-point q-mesh, 1,536-point fine k- and q-mesh): 2.0 h on 60 vCPUs (Intel Xeon).", "Together these used 119 vCPU-hours."]}}